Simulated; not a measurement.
{"formula": "PrCoGa", "space_group": "Pnma", "property": "surface energy and work function", "of": {"face": "(0 0 1)", "termination": "Pr, with Ga at 1.37 Å beneath it as cut"}, "method": {"name": "r²SCAN on a slab", "program": "our DFT code", "known_error": "In our r²SCAN tests on four faces of Fe and Ni, work functions were 0.25 to 1.0 eV too low, and Fe's mean surface energy matched measurement; other magnets' are untested."}, "notes": ["The slab was started in the crystal's magnetic order, and no other was tried at the face.", "The surface stress is rough: in our test on one face of a metal, it went from 0.8 to 1.9 N/m with the mesh and the thickness.", "The moments are sizes, for each element's outermost atoms, however deep those lie. Each is within a sphere whose radius is about 0.4 of its atom's shortest bond, so a change in that bond at the face changes the value by that alone.", "The cut isn't flat, but goes round some atoms.", "The cut breaks 17.1 Pr–Ga (3.17 to 3.34 Å), 17.1 Pr–Pr (3.42 to 3.91 Å), 5.7 Co–Ga (2.51 Å) and 5.7 Pr–Co (3.02 Å) bonds per nm², for the two new faces together.", "The slab is bare and stoichiometric. A learned potential (PET-OMat) chose its cut and starting positions, from which r²SCAN relaxed it. A reconstruction may have been missed, and no other thickness was tried.", "The remaining notes are on the crystal's structure and ground state.", "Pr is calculated as trivalent, with its 4f electrons held in the core, so their moment and levels are left out. Its PAW file is pslibrary's, regenerated with an added f projector that was set by agreement with VASP.", "r²SCAN puts the magnetic metals Cr, Fe and Co too low in energy beside many of their compounds, so one that has been made can seem unstable, most of all where that element is among its competing phases.", "A non-collinear magnetic order, of which none was calculated, may be lower.", "r²SCAN can give a metal moments that are too large, or that the real one lacks, and can choose the wrong order."], "caution": "The crystal's structure or ground state is in some doubt; see the notes after the results.", "values": {"surface_energy_J_per_m2": 1.29, "work_function_eV": 2.14, "tensile_surface_stress_averaged_over_directions_N_per_m": 1.7, "outer_atoms_move_out_from_slab_middle_A": {"Pr": -0.25}, "moment_within_spheres_of_topmost_atoms_μB": {"Co": 1.36}, "their_moment_within_spheres_in_the_crystal_μB": {"Co": 1.59}}, "structure": {"cell": {"a": 7.616, "b": 4.611, "c": 6.777}, "sites": [["Pr", "4c", 0.0345, 0.25, 0.1832], ["Co", "4c", 0.3604, 0.25, 0.9298], ["Ga", "4c", 0.1862, 0.25, 0.6151]], "relaxed_in": "r²SCAN", "starting_structure": "a calculated one from the Materials Project", "slab": {"atoms": 48, "thickness_A": 13.6, "surface_cell": {"a": 7.62, "b": 9.22, "gamma": 90.0}}}, "ground_state": {"method": "r²SCAN", "program": "our DFT code", "energy_above_hull_meV_per_atom": 90, "magnetic_order_without_4f_moments": "antiferromagnetic"}, "notes_on_the_results": {"notes": ["The remaining notes are on the crystal's structure and ground state.", "The crystal's relaxation moved far from the starting structure.", "Another structure of this formula, one from OQMD in space group P4/nmm, lies 41 meV per atom below the crystal.", "In its magnetic order, a distortion strains the crystal by up to 0.3% and shifts atoms by up to 0.03 Å, which is averaged out in the structure that is given."]}, "run_times": {"this_property": ["The learned potential PET-OMat, first guess at the structure, which DFT may not use (24 atoms): 8 s on 4 vCPUs (AMD EPYC).", "The learned potential PET-OMat, screening and relaxations of candidate slabs, 3 runs (at most 96 atoms): from 99 s (1 face) to 4.5 min (14 faces) on 16 vCPUs (Intel Xeon), summing to 7.8 min.", "Our DFT code, r²SCAN relaxation in a fixed cell, 3 runs (spin-polarised, cell with vacuum): from 3.0 min (48 atoms, 20 k-points, 6 steps) to 3.8 min (72 atoms, 16 k-points, 5 steps) on 16 vCPUs, summing to 10 min.", "Our DFT code, r²SCAN single point, 6 runs (spin-polarised): from 84 s (24 atoms, 441 k-points) to 3.5 min (72 atoms, 30 k-points, cell with vacuum) on 16 vCPUs (AMD EPYC), summing to 14 min.", "Together these used 8.7 vCPU-hours.", "These runs were for 3 cuts of its faces together."]}}